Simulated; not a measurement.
{"material": "amorphous SiO₂/largely crystalline HfO₂ with an oxide layer of 75% Sc and 25% Be", "family": "dipole layers between amorphous silica and largely crystalline hafnia", "design": {"dopant": "Be", "codopant": "Sc", "share": 75}, "added_cations_1e14_per_cm2": {"Be": 1.81, "Sc": 5.44}, "method": "Learned potentials made this structure. NEP89 quenched the two films, and PET-MAD relaxed them, and then, with every mass set to 25 u, melted the middle of the stack at 5000 K, held it at 3200 K for 4.5 ps, cooled it to 1400 K in 9 ps and then to 100 K, and relaxed it. r²SCAN at 500 eV (PAW, Γ point, dipole correction) then relaxed it for up to 12 steps, towards 0.12 eV/Å. Atoms tagged 0 stayed where the potentials put them, and those tagged 2 moved as one body. The undoped stacks' and crystalline oxides' values were calculated beforehand in the DFT code, with the same PAW files. A threshold shift is the vacuum step of a blank, which is the same stack with a layer of HfO₂, less this stack's.", "check_against_measurements": "This method missed its check: for six elements, differences between mean shifts were 0.32 V off, where 0.25 was allowed and predicting no change gives 0.44. That supports a large change's direction, and not its size. The other quantities are unchecked. No measured shift was compared for Be. Measured with Sc alone, in other stacks: −0.05 V for a whole film of its oxide, with fixed charge taken out (Adachi et al., ECS Transactions 11(4), 157, 2007).", "limits": "There is no silicon channel, gate metal or fixed charge, and the layer was put at the interface by hand. The potentials have no explicit long-range electrostatics. PET-MAD's energies favour large dipoles more than r²SCAN's do, so it probably exaggerates differences between layers. The slab's free faces can set its gap. The melt's height is fixed by an assumed volume for each oxide, which the added thickness mostly repeats.", "note": "This is one small glass. Its step scatters from glass to glass by 0.6 to 1.2 V, depending on the layer, so only the mean of many is a prediction. A state's shares are as the DFT code divides it among the atoms, and another division would give other shares.", "zero_of_the_shifts": "The blank only adds HfO₂ to HfO₂, which should shift nothing, yet its vacuum step lies 0.26 ± 0.05 V from that of the stack with no layer, for an unknown cause. So the zero of these shifts is unsure by about that much, and those from the blank were mostly more negative than the measured ones. This layer's mean shift is negative from the blank and positive from the stack with no layer, so the calculation doesn't show which way it moves a threshold.", "threshold_shift_of_all_cells_V": {"mean": -0.103, "standard_error": 0.061, "cells": 128, "mean_from_the_stack_with_no_layer": 0.162}, "r2SCAN": {"vacuum_step_hafnia_less_silica_eV": -0.282, "slab_gap_eV": 3.352, "highest_filled_state_shares": {"Si": 0.0, "O": 0.95, "Hf": 0.05, "Sc": 0.0, "Be": 0.0}, "lowest_empty_state_shares": {"Si": 0.02, "O": 0.22, "Hf": 0.02, "Sc": 0.74, "Be": 0.0}, "threshold_shift_V": -1.122, "largest_force_left_eV_per_angstrom": 0.067, "dopants": {"Be": {"effective_coordination_number": 2.92, "oxygen_bond_angstrom": 1.537, "share_of_its_oxygens_on_Si": 0.67, "share_of_its_oxygens_on_Hf": 0.33}, "Sc": {"effective_coordination_number": 4.45, "oxygen_bond_angstrom": 2.046, "share_of_its_oxygens_on_Si": 0.55, "share_of_its_oxygens_on_Hf": 0.5}}, "Si_O_Si_bridges": 39, "oxygens_on_one_Si": 18, "O_O_bonds": 0}, "structure_from_the_learned_potentials": {"cell_angstrom": [10.5, 10.5, 28.0], "elements": "Si O Si O O Si Si O Si O O O O Si O Si O O O O Si O Si O O Si Si Si O O O O Si O O Si O O O Si O O O Si O Si O O O O O O O Si Si O O O O O O O Si Si Si O Si O O Si O O O Hf O O O Hf Hf O Hf O O O O O O O O O O Hf O O O Hf O O O Hf O O O O O Hf O O O Hf O Hf O Hf Hf O Hf O O O O O Hf Hf O Hf Hf O O O Hf O Hf Hf O O Hf O O O Hf O Hf Hf O Sc Sc Sc Be O O Be Sc O O Sc O O O O O O Sc", "tags": "0000110001101111111110100001111010101101010011010100110011100000000011001221112122121221222111111121221122212212212212111222111122122112212221111111111111111111111", "positions_angstrom": [[4.75, 7.036, 8.536], [2.42, 5.132, 5.791], [0.911, 1.338, 6.056], [9.968, 1.146, 5.286], [7.77, 10.325, 12.48], [7.292, 5.624, 9.207], [4.015, 5.354, 6.168], [6.361, 6.863, 8.746], [9.177, 10.267, 5.719], [10.103, 8.242, 9.617], [5.679, 0.512, 11.384], [8.077, 5.046, 7.889], [0.419, 2.3, 12.735], [4.14, 0.778, 10.862], [6.457, 4.587, 10.176], [10.333, 6.073, 13.232], [2.2, 4.118, 10.541], [0.164, 5.724, 11.67], [4.446, 0.989, 9.28], [1.75, 9.051, 9.57], [1.468, 4.698, 9.244], [4.184, 5.686, 7.777], [5.971, 4.348, 11.73], [8.884, 2.545, 8.001], [4.571, 6.675, 5.38], [6.017, 2.934, 6.143], [1.333, 4.062, 6.384], [6.215, 9.759, 12.276], [5.577, 7.213, 14.643], [9.014, 3.632, 11.477], [4.006, 7.55, 9.863], [9.097, 10.41, 7.359], [0.88, 3.646, 17.772], [2.568, 8.235, 5.399], [3.319, 9.964, 11.225], [8.727, 3.839, 7.028], [0.284, 9.768, 11.925], [7.157, 1.251, 9.51], [7.56, 3.459, 5.939], [9.601, 4.98, 10.71], [10.188, 4.301, 6.391], [5.16, 9.848, 13.491], [1.618, 2.688, 5.549], [0.97, 7.788, 8.752], [1.56, 6.327, 9.007], [0.211, 9.6, 10.326], [4.386, 8.223, 7.476], [9.879, 4.236, 17.756], [6.209, 0.022, 7.395], [10.003, 0.499, 9.75], [0.701, 8.116, 7.217], [10.209, 9.089, 5.199], [10.38, 4.433, 9.428], [3.06, 3.636, 11.835], [6.171, 10.5, 5.765], [0.667, 1.459, 7.655], [8.46, 6.03, 10.278], [3.359, 2.003, 11.623], [4.388, 4.526, 11.682], [5.818, 1.536, 5.304], [7.659, 10.104, 5.189], [1.819, 3.884, 7.906], [4.148, 8.184, 5.854], [5.887, 1.155, 8.505], [1.2, 8.951, 5.913], [4.926, 4.071, 5.751], [9.696, 1.158, 8.245], [5.078, 9.391, 5.264], [2.504, 3.828, 13.331], [9.619, 3.204, 13.001], [1.77, 10.483, 5.925], [5.759, 2.565, 7.714], [1.887, 7.385, 19.159], [4.376, 2.397, 22.386], [0.375, 9.401, 20.798], [8.772, 2.014, 16.804], [1.742, 4.31, 18.998], [0.592, 8.206, 17.961], [7.041, 7.647, 21.284], [1.027, 2.035, 17.553], [4.378, 5.896, 22.385], [3.232, 0.648, 22.808], [7.338, 4.031, 15.42], [5.674, 7.646, 22.756], [1.711, 7.035, 16.717], [0.377, 5.899, 20.798], [5.626, 9.4, 20.8], [7.102, 4.342, 19.113], [0.422, 4.147, 22.753], [8.151, 2.397, 20.995], [8.154, 5.897, 20.993], [5.727, 5.302, 15.224], [4.35, 7.28, 18.301], [6.429, 0.687, 15.442], [3.747, 2.488, 17.018], [2.814, 5.843, 17.96], [1.69, 4.359, 16.518], [6.519, 0.435, 19.072], [8.482, 4.147, 22.806], [5.874, 5.969, 18.756], [5.623, 2.398, 20.799], [3.234, 7.648, 22.807], [9.337, 7.523, 18.513], [6.702, 7.77, 19.187], [0.372, 2.396, 20.795], [9.627, 2.396, 22.382], [3.231, 4.148, 22.811], [6.507, 9.151, 17.152], [5.673, 4.146, 22.755], [9.63, 9.396, 22.386], [3.898, 0.594, 18.803], [9.626, 5.896, 22.383], [0.425, 0.648, 22.755], [8.006, 3.88, 17.336], [1.79, 4.147, 21.282], [2.904, 9.398, 20.996], [3.052, 3.474, 15.258], [5.626, 5.897, 20.798], [1.239, 10.011, 17.342], [9.974, 7.772, 15.99], [6.995, 6.026, 16.941], [8.484, 0.649, 22.81], [4.378, 9.398, 22.385], [7.04, 0.647, 21.285], [6.382, 2.525, 17.517], [5.168, 9.236, 18.736], [2.86, 0.672, 17.0], [4.044, 5.271, 16.227], [2.901, 2.398, 20.997], [2.904, 5.896, 20.996], [4.865, 2.518, 18.762], [5.674, 0.649, 22.757], [1.79, 0.647, 21.281], [8.233, 7.919, 17.002], [4.388, 4.511, 18.764], [8.152, 9.398, 21.002], [1.792, 7.647, 21.282], [6.348, 2.84, 12.2], [8.483, 7.644, 22.81], [0.424, 7.649, 22.754], [7.04, 4.147, 21.282], [4.099, 9.653, 16.584], [5.591, 9.2, 15.266], [7.326, 0.669, 17.254], [9.149, 7.215, 13.142], [1.375, 0.764, 13.295], [9.258, 9.282, 13.622], [7.101, 7.186, 13.172], [3.205, 8.767, 10.262], [6.529, 5.305, 12.944], [8.961, 9.93, 17.212], [0.769, 7.044, 15.513], [7.657, 1.606, 11.34], [7.638, 8.667, 14.743], [2.383, 1.436, 15.039], [10.311, 0.728, 16.471], [4.952, 3.515, 14.544], [1.028, 6.626, 14.097], [6.372, 8.264, 11.751], [10.492, 0.034, 14.546], [8.476, 2.219, 13.524], [9.801, 4.61, 13.801], [6.663, 2.42, 14.377]]}, "structure_after_r2SCAN": {"cell_angstrom": [10.5, 10.5, 28.0], "elements": "Si O Si O O Si Si O Si O O O O Si O Si O O O O Si O Si O O Si Si Si O O O O Si O O Si O O O Si O O O Si O Si O O O O O O O Si Si O O O O O O O Si Si Si O Si O O Si O O O Hf O O O Hf Hf O Hf O O O O O O O O O O Hf O O O Hf O O O Hf O O O O O Hf O O O Hf O Hf O Hf Hf O Hf O O O O O Hf Hf O Hf Hf O O O Hf O Hf Hf O O Hf O O O Hf O Hf Hf O Sc Sc Sc Be O O Be Sc O O Sc O O O O O O Sc", "tags": "0000110001101111111110100001111010101101010011010100110011100000000011001221112122121221222111111121221122212212212212111222111122122112212221111111111111111111111", "positions_angstrom": [[4.75, 7.036, 8.536], [2.42, 5.132, 5.791], [0.911, 1.338, 6.056], [9.968, 1.146, 5.286], [7.843, 10.218, 12.39], [7.296, 5.62, 9.2], [4.015, 5.354, 6.168], [6.361, 6.863, 8.746], [9.177, 10.267, 5.719], [10.098, 8.231, 9.598], [5.727, 0.393, 11.308], [8.077, 5.046, 7.889], [0.545, 2.209, 12.629], [4.185, 0.727, 10.849], [6.491, 4.526, 10.109], [10.455, 5.978, 13.149], [2.221, 4.078, 10.51], [0.235, 5.663, 11.574], [4.45, 0.958, 9.263], [1.752, 9.058, 9.545], [1.479, 4.702, 9.239], [4.184, 5.686, 7.777], [6.03, 4.239, 11.658], [8.884, 2.545, 8.001], [4.571, 6.675, 5.38], [6.017, 2.934, 6.143], [1.333, 4.062, 6.384], [6.297, 9.642, 12.177], [5.714, 7.057, 14.523], [9.099, 3.562, 11.4], [4.004, 7.552, 9.859], [9.097, 10.41, 7.359], [1.05, 3.473, 17.655], [2.568, 8.235, 5.399], [3.302, 9.952, 11.232], [8.727, 3.839, 7.028], [0.322, 9.702, 11.886], [7.185, 1.233, 9.461], [7.56, 3.459, 5.939], [9.62, 4.943, 10.66], [10.188, 4.301, 6.391], [5.241, 9.694, 13.388], [1.618, 2.688, 5.549], [0.97, 7.788, 8.752], [1.581, 6.335, 9.006], [0.216, 9.587, 10.297], [4.386, 8.223, 7.476], [10.044, 4.038, 17.638], [6.209, 0.022, 7.395], [9.997, 0.489, 9.748], [0.701, 8.116, 7.217], [10.209, 9.089, 5.199], [10.383, 4.449, 9.35], [3.11, 3.595, 11.788], [6.171, 10.5, 5.765], [0.667, 1.459, 7.655], [8.46, 6.003, 10.29], [3.438, 1.972, 11.591], [4.45, 4.461, 11.615], [5.818, 1.536, 5.304], [7.659, 10.104, 5.189], [1.819, 3.884, 7.906], [4.148, 8.184, 5.854], [5.887, 1.155, 8.505], [1.2, 8.951, 5.913], [4.926, 4.071, 5.751], [9.696, 1.158, 8.245], [5.078, 9.391, 5.264], [2.572, 3.79, 13.282], [9.739, 3.102, 12.901], [1.77, 10.483, 5.925], [5.759, 2.565, 7.714], [2.068, 7.21, 19.004], [4.58, 2.208, 22.225], [0.58, 9.212, 20.637], [8.93, 1.833, 16.652], [1.931, 4.131, 18.865], [0.755, 8.025, 17.824], [7.246, 7.458, 21.123], [1.208, 1.864, 17.441], [4.583, 5.707, 22.224], [3.437, 0.459, 22.647], [7.476, 3.844, 15.281], [5.879, 7.456, 22.595], [1.877, 6.863, 16.573], [0.582, 5.71, 20.637], [5.831, 9.21, 20.639], [7.289, 4.163, 18.955], [0.627, 3.958, 22.592], [8.356, 2.208, 20.834], [8.359, 5.708, 20.832], [5.88, 5.146, 15.09], [4.538, 7.107, 18.176], [6.554, 0.519, 15.315], [3.917, 2.319, 16.889], [2.987, 5.686, 17.837], [1.835, 4.196, 16.398], [6.702, 0.252, 18.93], [8.687, 3.958, 22.645], [6.062, 5.784, 18.608], [5.828, 2.209, 20.638], [3.438, 7.459, 22.646], [9.516, 7.319, 18.388], [6.908, 7.586, 19.009], [0.577, 2.207, 20.634], [9.832, 2.207, 22.222], [3.436, 3.959, 22.65], [6.653, 8.985, 17.01], [5.878, 3.957, 22.594], [9.835, 9.207, 22.225], [4.069, 0.416, 18.663], [9.831, 5.707, 22.222], [0.63, 0.459, 22.594], [8.175, 3.689, 17.187], [1.995, 3.958, 21.121], [3.108, 9.209, 20.835], [3.207, 3.323, 15.163], [5.831, 5.708, 20.637], [1.41, 9.836, 17.228], [10.112, 7.604, 15.86], [7.168, 5.859, 16.779], [8.689, 0.46, 22.649], [4.582, 9.208, 22.224], [7.245, 0.458, 21.124], [6.552, 2.343, 17.381], [5.34, 9.053, 18.61], [3.025, 0.503, 16.879], [4.199, 5.108, 16.094], [3.106, 2.209, 20.836], [3.109, 5.707, 20.835], [5.035, 2.347, 18.627], [5.878, 0.46, 22.596], [1.995, 0.458, 21.12], [8.381, 7.738, 16.916], [4.572, 4.336, 18.611], [8.357, 9.209, 20.841], [1.997, 7.458, 21.121], [6.423, 2.728, 12.086], [8.688, 7.455, 22.649], [0.629, 7.46, 22.593], [7.244, 3.958, 21.121], [4.224, 9.467, 16.448], [5.708, 9.028, 15.149], [7.483, 0.489, 17.11], [9.264, 7.107, 13.07], [1.49, 0.649, 13.212], [9.357, 9.178, 13.565], [7.218, 7.07, 13.048], [3.194, 8.757, 10.271], [6.634, 5.178, 12.854], [9.118, 9.745, 17.104], [0.927, 6.913, 15.384], [7.757, 1.497, 11.28], [7.742, 8.533, 14.613], [2.534, 1.289, 14.903], [10.473, 0.553, 16.399], [5.086, 3.359, 14.405], [1.182, 6.544, 13.956], [6.474, 8.155, 11.638], [10.617, -0.086, 14.466], [8.597, 2.095, 13.389], [9.932, 4.505, 13.709], [6.774, 2.248, 14.265]]}, "run_times": ["melt and quench of 2 cells with the learned potential PET-MAD, 64 runs (163 atoms): 2,626 to 5,977 s each on 4 vCPUs (AMD EPYC, Intel Xeon).", "r²SCAN relaxation, 128 runs (163 atoms): 97 to 1,027 s each on 16 vCPUs (AMD EPYC, Intel Xeon).", "HSE06 single point, 4 runs (163 atoms): 608 to 987 s each on 16 vCPUs (AMD EPYC, Intel Xeon)."]}